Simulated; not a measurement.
{"material": "amorphous SiO₂/largely crystalline HfO₂ with an oxide layer of 75% Na and 25% Dy", "family": "dipole layers between amorphous silica and largely crystalline hafnia", "design": {"dopant": "Na", "codopant": "Dy", "share": 25}, "added_cations_1e14_per_cm2": {"Dy": 1.81, "Na": 5.44}, "method": "Learned potentials made this structure. NEP89 quenched the two films, and PET-MAD relaxed them, and then, with every mass set to 25 u, melted the middle of the stack at 5000 K, held it at 3200 K for 4.5 ps, cooled it to 1400 K in 9 ps and then to 100 K, and relaxed it. r²SCAN in our DFT code at 500 eV (PAW, Γ point, dipole correction) then relaxed it for up to 12 steps, towards 0.12 eV/Å. Atoms tagged 0 stayed where the potentials put them, and those tagged 2 moved as one body. The undoped stacks' and crystalline oxides' values were calculated beforehand in our DFT code, with the same PAW files. A threshold shift is the vacuum step of a blank, which is the same stack with a layer of HfO₂, less this stack's. The learned potential is poor for open 4f shells, so it melted Y in place of Dy, and only the DFT relaxation tells the two apart. There Dy is trivalent, with its 4f electrons held in the core, so their levels are left out of the gap.", "check_against_measurements": "This method missed its check: for six elements, differences between mean shifts were 0.32 V off, where 0.25 was allowed and predicting no change gives 0.44. That supports a large change's direction, and not its size. The other quantities are unchecked. Measured with Dy alone, in other stacks: about −0.25 V from a 1 nm cap, of which an unknown share reached the interface (Van Elshocht et al., Journal of Vacuum Science and Technology B 27, 209, 2009). No measured shift was compared for Na.", "limits": "There is no silicon channel, gate metal or fixed charge, and the layer was put at the interface by hand. The potentials have no explicit long-range electrostatics. PET-MAD's energies favour large dipoles more than r²SCAN's do, so it probably exaggerates differences between layers. The slab's free faces can set its gap. The melt's height is fixed by an assumed volume for each oxide, which the added thickness mostly repeats.", "note": "This is one small glass. Its step scatters from glass to glass by 0.6 to 1.2 V, depending on the layer, so only the mean of many is a prediction. A state's shares are as our DFT code divides it among the atoms, and another division would give other shares.", "caution": "Some of these results are doubtful; see the notes after them.", "zero_of_the_shifts": "The blank only adds HfO₂ to HfO₂, which should shift nothing, yet its vacuum step lies 0.26 ± 0.05 V from that of the stack with no layer, for an unknown cause. So the zero of these shifts is unsure by about that much, and those from the blank were mostly more negative than the measured ones.", "threshold_shift_of_all_cells_V": {"mean": -1.34, "standard_error": 0.082, "cells": 127, "mean_from_the_stack_with_no_layer": -1.087}, "r2SCAN": {"vacuum_step_hafnia_less_silica_eV": -0.997, "slab_gap_eV": 4.274, "highest_filled_state_shares": {"O": 0.95, "Si": 0.0, "Hf": 0.05, "Dy": 0.0, "Na": 0.0}, "lowest_empty_state_shares": {"O": 0.47, "Si": 0.01, "Hf": 0.43, "Dy": 0.01, "Na": 0.07}, "threshold_shift_V": -0.342, "largest_force_left_eV_per_angstrom": 0.219, "dopants": {"Dy": {"effective_coordination_number": 4.47, "oxygen_bond_angstrom": 2.216, "share_of_its_oxygens_on_Si": 0.67, "share_of_its_oxygens_on_Hf": 0.33}, "Na": {"effective_coordination_number": 4.11, "oxygen_bond_angstrom": 2.362, "share_of_its_oxygens_on_Si": 0.61, "share_of_its_oxygens_on_Hf": 0.57}}, "Si_O_Si_bridges": 43, "oxygens_on_one_Si": 10, "O_O_bonds": 0}, "structure_from_the_learned_potentials": {"cell_angstrom": [10.5, 10.5, 29.0], "elements": "O Si O O O O Si O O O Si O O O Si O O Si O Si O Si O O O Si O Si Si O Si Si O O O O Si O O O O O Si O O O O O Si Si Si Si O O O O O O O O Si O O Si Si Si O O Si O Si O Hf O O O Hf Hf Hf O O O Hf Hf O O O Hf Hf O O Hf O O O O Hf O O Hf Hf Hf O O O O O O Hf O Hf O O O O O Hf O Hf Hf O Hf O Hf O O O O O O Hf O Hf O O O O O Hf Hf O O O O Dy O Na O Na O Na O O Na Dy O Na Na", "tags": "10101111011001011011101010001011110111000010000100101010010000010110110022222221112212211212111112211222112221112121212121212121221122121211121111111111111111", "positions_angstrom": [[6.235, 1.402, 13.66], [9.276, 6.598, 9.09], [2.817, 0.396, 11.521], [2.996, 5.014, 5.373], [9.235, 3.13, 13.506], [5.857, 7.467, 11.868], [0.475, 6.122, 14.404], [8.714, 0.657, 12.756], [1.563, 6.036, 7.104], [8.973, 6.174, 10.651], [2.163, 1.566, 12.463], [9.256, 2.443, 7.657], [2.486, 1.594, 9.097], [7.018, 2.838, 11.213], [8.118, 1.306, 7.546], [6.8, 9.344, 13.503], [5.214, 5.016, 12.711], [5.619, 5.34, 8.644], [4.872, 1.49, 10.234], [3.492, 0.671, 10.056], [0.212, 5.358, 15.777], [3.418, 9.474, 7.627], [2.926, 1.904, 13.825], [8.483, 7.932, 8.572], [7.878, 1.354, 15.608], [4.455, 5.193, 6.076], [5.246, 6.572, 5.713], [1.819, 4.564, 6.44], [7.087, 7.813, 12.931], [4.248, 5.209, 7.734], [6.578, 2.175, 15.09], [0.834, 3.481, 10.56], [3.317, 6.543, 11.55], [10.03, 2.642, 11.088], [0.328, 7.123, 9.036], [9.722, 5.906, 13.267], [7.106, 0.315, 12.806], [1.071, 5.04, 10.981], [0.644, 3.569, 8.945], [4.739, 2.2, 7.79], [10.146, 8.079, 6.662], [4.772, 8.794, 7.051], [9.649, 6.893, 11.962], [6.522, 4.073, 8.125], [7.016, 1.912, 6.512], [3.622, 9.763, 9.23], [6.17, 6.789, 8.172], [6.703, 0.19, 11.268], [5.922, 2.996, 7.034], [5.887, 7.631, 6.798], [6.513, 1.567, 10.371], [8.675, 8.676, 7.146], [5.378, 2.074, 16.168], [8.685, 10.321, 7.195], [2.071, 2.845, 11.44], [0.257, 4.085, 6.337], [2.465, 3.141, 6.962], [1.777, 5.595, 13.477], [2.119, 8.528, 7.48], [7.323, 1.287, 8.961], [10.026, 3.853, 7.791], [3.101, 0.407, 6.894], [5.366, 3.873, 5.774], [4.921, 6.121, 11.616], [0.922, 7.451, 7.543], [9.714, 1.959, 12.563], [7.19, 6.61, 13.947], [9.201, 5.213, 8.191], [1.8, 6.142, 11.913], [5.335, 5.437, 10.198], [3.167, 1.871, 7.642], [7.318, 8.254, 6.308], [9.708, 2.307, 22.097], [8.354, 9.31, 23.558], [3.103, 5.806, 23.568], [8.353, 5.806, 23.559], [9.721, 5.805, 22.091], [7.052, 4.054, 23.197], [9.721, 9.308, 22.089], [7.526, 9.268, 18.456], [8.609, 8.099, 12.265], [9.48, 9.156, 15.833], [1.806, 7.556, 23.198], [7.058, 7.557, 23.189], [1.185, 3.714, 17.968], [8.295, 0.57, 21.608], [5.904, 2.309, 23.626], [0.25, 0.619, 18.985], [0.927, 8.836, 16.341], [3.045, 4.049, 21.617], [9.031, 4.37, 17.6], [1.799, 0.558, 23.205], [9.534, 5.557, 19.795], [9.609, 9.741, 19.964], [5.697, 0.374, 18.832], [6.465, 4.297, 18.329], [7.982, 10.115, 16.566], [0.651, 2.307, 23.627], [5.574, 4.054, 21.813], [5.363, 2.436, 18.218], [2.532, 3.733, 19.448], [4.469, 5.807, 22.095], [0.325, 4.054, 21.815], [5.913, 5.812, 23.617], [3.595, 1.228, 17.757], [9.528, 2.228, 19.943], [3.058, 7.559, 21.613], [5.573, 0.561, 21.813], [4.457, 2.308, 22.104], [1.742, 1.809, 19.666], [3.385, 0.458, 19.548], [4.324, 5.927, 20.026], [5.914, 9.305, 23.619], [3.859, 7.465, 17.858], [5.584, 7.558, 21.801], [2.638, 9.523, 15.534], [7.052, 0.56, 23.196], [4.255, 9.076, 19.899], [4.468, 9.308, 22.097], [5.567, 8.833, 18.085], [3.095, 2.31, 23.586], [2.582, 7.621, 19.426], [8.296, 4.048, 21.609], [8.319, 3.879, 19.373], [0.662, 5.81, 23.622], [1.799, 5.705, 19.47], [3.102, 9.31, 23.569], [4.22, 2.396, 19.994], [0.325, 0.561, 21.814], [3.044, 0.57, 21.618], [5.022, 5.704, 18.281], [3.901, 4.005, 17.939], [1.8, 4.054, 23.204], [8.345, 2.309, 23.577], [6.041, 9.456, 16.292], [0.336, 7.557, 21.804], [6.472, 7.018, 17.941], [8.308, 7.559, 21.604], [7.768, 0.48, 19.602], [0.251, 5.409, 17.973], [8.886, 0.833, 17.957], [0.661, 9.304, 23.62], [0.866, 0.337, 17.031], [0.949, 7.465, 17.81], [7.371, 4.33, 12.85], [0.703, 7.392, 11.802], [10.228, 9.458, 13.403], [1.825, 9.607, 19.281], [4.625, 8.884, 14.618], [6.97, 2.315, 19.56], [7.615, 5.667, 16.076], [6.896, 3.732, 14.85], [0.629, 1.15, 12.92], [3.583, 4.046, 13.761], [2.693, 1.078, 15.897], [0.755, 7.684, 14.652], [9.47, 3.112, 15.785], [8.545, 7.576, 19.375]]}, "structure_after_r2SCAN": {"cell_angstrom": [10.5, 10.5, 29.0], "elements": "O Si O O O O Si O O O Si O O O Si O O Si O Si O Si O O O Si O Si Si O Si Si O O O O Si O O O O O Si O O O O O Si Si Si Si O O O O O O O O Si O O Si Si Si O O Si O Si O Hf O O O Hf Hf Hf O O O Hf Hf O O O Hf Hf O O Hf O O O O Hf O O Hf Hf Hf O O O O O O Hf O Hf O O O O O Hf O Hf Hf O Hf O Hf O O O O O O Hf O Hf O O O O O Hf Hf O O O O Dy O Na O Na O Na O O Na Dy O Na Na", "tags": "10101111011001011011101010001011110111000010000100101010010000010110110022222221112212211212111112211222112221112121212121212121221122121211121111111111111111", "positions_angstrom": [[5.968, 1.111, 13.423], [9.276, 6.598, 9.09], [2.798, 0.378, 11.532], [2.996, 5.014, 5.373], [9.113, 2.966, 13.528], [5.872, 7.383, 11.874], [0.324, 5.871, 14.358], [8.668, 0.546, 12.616], [1.563, 6.036, 7.104], [8.958, 6.141, 10.615], [2.096, 1.54, 12.461], [9.256, 2.443, 7.657], [2.486, 1.594, 9.097], [7.037, 2.684, 11.25], [8.118, 1.306, 7.546], [6.877, 9.212, 13.535], [5.197, 4.915, 12.677], [5.619, 5.34, 8.644], [4.865, 1.454, 10.254], [3.478, 0.661, 10.062], [-0.022, 4.934, 15.59], [3.418, 9.474, 7.627], [2.793, 1.798, 13.877], [8.483, 7.932, 8.572], [7.641, 0.941, 15.25], [4.455, 5.193, 6.076], [5.246, 6.572, 5.713], [1.819, 4.564, 6.44], [7.095, 7.676, 12.95], [4.248, 5.209, 7.734], [6.365, 1.855, 14.851], [0.806, 3.475, 10.563], [3.307, 6.498, 11.595], [9.982, 2.664, 11.084], [0.328, 7.123, 9.036], [9.674, 5.672, 13.124], [7.082, 0.129, 12.704], [1.084, 5.026, 10.959], [0.644, 3.569, 8.945], [4.739, 2.2, 7.79], [10.146, 8.079, 6.662], [4.772, 8.794, 7.051], [9.638, 6.796, 11.95], [6.522, 4.073, 8.125], [7.016, 1.912, 6.512], [3.622, 9.763, 9.23], [6.17, 6.789, 8.172], [6.688, -0.0, 11.154], [5.922, 2.996, 7.034], [5.887, 7.631, 6.798], [6.506, 1.452, 10.373], [8.675, 8.676, 7.146], [5.225, 1.67, 15.971], [8.685, 10.321, 7.195], [2.027, 2.808, 11.439], [0.257, 4.085, 6.337], [2.465, 3.141, 6.962], [1.723, 5.481, 13.5], [2.119, 8.528, 7.48], [7.323, 1.287, 8.961], [10.026, 3.853, 7.791], [3.101, 0.407, 6.894], [5.366, 3.873, 5.774], [4.905, 6.064, 11.633], [0.922, 7.451, 7.543], [9.617, 1.883, 12.5], [7.212, 6.413, 13.888], [9.201, 5.213, 8.191], [1.797, 6.076, 11.962], [5.318, 5.416, 10.192], [3.167, 1.871, 7.642], [7.318, 8.254, 6.308], [9.027, 1.854, 21.726], [7.672, 8.857, 23.186], [2.422, 5.353, 23.196], [7.672, 5.353, 23.188], [9.04, 5.352, 21.719], [6.371, 3.601, 22.825], [9.04, 8.854, 21.717], [6.755, 8.749, 18.116], [8.617, 7.992, 12.297], [8.935, 8.637, 15.931], [1.125, 7.103, 22.826], [6.377, 7.104, 22.817], [0.616, 3.146, 17.516], [7.614, 0.117, 21.236], [5.222, 1.855, 23.254], [-0.557, 0.311, 18.729], [0.393, 8.678, 16.371], [2.364, 3.596, 21.245], [8.429, 3.998, 17.29], [1.118, 0.105, 22.833], [8.893, 5.124, 19.498], [8.907, 9.288, 19.6], [4.921, -0.088, 18.495], [5.82, 3.914, 18.124], [7.37, 9.695, 16.233], [-0.03, 1.854, 23.255], [4.893, 3.601, 21.441], [4.781, 2.018, 17.896], [1.919, 3.218, 19.064], [3.788, 5.354, 21.723], [-0.356, 3.601, 21.443], [5.232, 5.359, 23.246], [2.966, 0.885, 17.314], [8.945, 1.912, 19.598], [2.376, 7.106, 21.242], [4.892, 0.108, 21.441], [3.776, 1.855, 21.732], [1.097, 1.338, 19.338], [2.709, 0.014, 19.103], [3.677, 5.54, 19.636], [5.233, 8.852, 23.247], [3.136, 7.008, 17.452], [4.903, 7.105, 21.429], [1.696, 9.723, 15.252], [6.371, 0.106, 22.825], [3.503, 8.622, 19.514], [3.787, 8.855, 21.725], [4.847, 8.382, 17.589], [2.414, 1.856, 23.214], [1.919, 7.111, 19.048], [7.615, 3.594, 21.237], [7.663, 3.479, 19.056], [-0.019, 5.357, 23.25], [1.194, 5.137, 19.134], [2.421, 8.856, 23.197], [3.561, 1.944, 19.625], [-0.356, 0.108, 21.442], [2.363, 0.117, 21.247], [4.356, 5.268, 17.886], [3.3, 3.556, 17.511], [1.119, 3.601, 22.832], [7.664, 1.855, 23.205], [5.394, 9.148, 15.9], [-0.346, 7.104, 21.433], [5.728, 6.573, 17.325], [7.627, 7.106, 21.232], [6.905, -0.082, 19.305], [-0.301, 4.944, 17.662], [7.999, 0.422, 17.736], [-0.02, 8.851, 23.249], [-0.083, 0.269, 16.794], [0.288, 6.977, 17.663], [7.368, 4.244, 12.802], [0.692, 7.329, 11.858], [10.556, 9.333, 13.285], [1.166, 9.203, 18.518], [4.03, 10.097, 14.315], [6.333, 1.84, 19.254], [7.093, 5.382, 15.904], [6.6, 3.424, 14.636], [0.554, 1.121, 12.873], [3.848, 3.794, 13.92], [1.597, 1.283, 15.804], [0.467, 7.41, 14.75], [9.099, 2.6, 15.754], [8.086, 7.2, 18.964]]}, "notes_on_the_results": {"known_limit": "Where our DFT code holds a lanthanide's 4f shell in the core, it uses pslibrary's PAW files with an added f projector. That projector was set by agreement with VASP, so a repeat in VASP isn't wholly independent. "}, "run_times": ["melt and quench of 2 cells with the learned potential PET-MAD, 64 runs (158 atoms): 2,603 to 5,170 s each on 4 vCPUs (AMD EPYC, Intel Xeon).", "r²SCAN relaxation in our DFT code, 127 runs (158 atoms): 119 to 779 s each on 16 vCPUs (AMD EPYC, Intel Xeon).", "HSE06 single point in our DFT code, 4 runs (158 atoms): 431 to 1,361 s each on 16 vCPUs (AMD EPYC, Intel Xeon)."]}